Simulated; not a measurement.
{"material": "amorphous SiO₂/largely crystalline HfO₂ with an oxide layer of 75% La and 25% Tc", "family": "dipole layers between amorphous silica and largely crystalline hafnia", "design": {"dopant": "La", "codopant": "Tc", "share": 25}, "added_cations_1e14_per_cm2": {"La": 5.44, "Tc": 1.81}, "method": "Learned potentials made this structure. NEP89 quenched the two films, and PET-MAD relaxed them, and then, with every mass set to 25 u, melted the middle of the stack at 5000 K, held it at 3200 K for 4.5 ps, cooled it to 1400 K in 9 ps and then to 100 K, and relaxed it. r²SCAN at 500 eV (PAW, Γ point, dipole correction) then relaxed it for up to 12 steps, towards 0.12 eV/Å. Atoms tagged 0 stayed where the potentials put them, and those tagged 2 moved as one body. The undoped stacks' and crystalline oxides' values were calculated beforehand in the DFT code, with the same PAW files. A threshold shift is the vacuum step of a blank, which is the same stack with a layer of HfO₂, less this stack's. In trials with Tc alone, no chain of bonds joined the silica to the hafnia in 8 of 11 cells. The shift of such a cell is that of two separate faces with the oxide between them, and not of a bonded gate stack.", "check_against_measurements": "This method missed its check: for six elements, differences between mean shifts were 0.32 V off, where 0.25 was allowed and predicting no change gives 0.44. That supports a large change's direction, and not its size. The other quantities are unchecked. No measured shift was compared for Tc.", "limits": "There is no silicon channel, gate metal or fixed charge, and the layer was put at the interface by hand. The potentials have no explicit long-range electrostatics. PET-MAD's energies favour large dipoles more than r²SCAN's do, so it probably exaggerates differences between layers. The slab's free faces can set its gap. The melt's height is fixed by an assumed volume for each oxide, which the added thickness mostly repeats.", "note": "This is one small glass. Its step scatters from glass to glass by 0.6 to 1.2 V, depending on the layer, so only the mean of many is a prediction. A state's shares are as the DFT code divides it among the atoms, and another division would give other shares.", "zero_of_the_shifts": "The blank only adds HfO₂ to HfO₂, which should shift nothing, yet its vacuum step lies 0.26 ± 0.05 V from that of the stack with no layer, for an unknown cause. So the zero of these shifts is unsure by about that much, and those from the blank were mostly more negative than the measured ones.", "threshold_shift_of_all_cells_V": {"mean": -0.511, "standard_error": 0.071, "cells": 113, "mean_from_the_stack_with_no_layer": -0.247}, "r2SCAN": {"vacuum_step_hafnia_less_silica_eV": -1.543, "slab_gap_eV": 1.354, "highest_filled_state_shares": {"O": 0.94, "Si": 0.04, "Hf": 0.0, "La": 0.02, "Tc": 0.0}, "lowest_empty_state_shares": {"O": 0.48, "Si": 0.0, "Hf": 0.02, "La": 0.01, "Tc": 0.48}, "threshold_shift_V": 0.516, "largest_force_left_eV_per_angstrom": 0.054, "dopants": {"La": {"effective_coordination_number": 4.9, "oxygen_bond_angstrom": 2.398, "share_of_its_oxygens_on_Si": 0.67, "share_of_its_oxygens_on_Hf": 0.43}, "Tc": {"effective_coordination_number": 4.29, "oxygen_bond_angstrom": 1.753, "share_of_its_oxygens_on_Si": 0.0, "share_of_its_oxygens_on_Hf": 0.78}}, "Si_O_Si_bridges": 40, "oxygens_on_one_Si": 16, "O_O_bonds": 0}, "structure_from_the_learned_potentials": {"cell_angstrom": [10.5, 10.5, 30.0], "elements": "O Si O Si O O O O O O Si O Si O O O O Si O Si O O O Si O O Si O O O O Si Si Si O O Si O Si O O O O O O O Si Si Si O Si O Si Si O Si O O O O Si O Si Si O O O O O O Si O O Hf O O O O O O O Hf O O Hf O O Hf Hf Hf Hf O O O O O Hf O O O O O Hf O Hf Hf Hf O Hf O Hf Hf O O O Hf O Hf Hf O O O O Hf O O O O O O Hf O O Hf O O Hf O O Hf Hf O O O O O O O O La O Tc O La La O O Tc La O O O La O O La O O", "tags": "100011000101101101011011100110011111000111001110001001111000010000000100112112122211122211122211212112212121122112112112212212222112221121122211111111111111111111111111", "positions_angstrom": [[1.308, 3.067, 10.316], [8.499, 0.38, 6.396], [6.005, 5.307, 7.989], [9.253, 5.872, 6.931], [9.7, 1.229, 15.946], [6.872, 3.703, 9.983], [2.183, 1.842, 8.177], [8.112, 10.235, 7.839], [0.698, 2.908, 6.257], [10.196, 8.501, 10.129], [9.8, 2.844, 7.104], [9.911, 5.904, 10.502], [0.997, 1.835, 9.302], [5.594, 0.103, 7.37], [6.489, 2.476, 12.415], [7.157, 0.79, 14.969], [1.512, 9.627, 7.846], [6.211, 7.863, 10.3], [10.091, 1.973, 8.44], [9.24, 7.193, 9.785], [4.357, 4.233, 9.649], [7.318, 10.379, 5.384], [6.733, 0.664, 9.926], [4.374, 5.272, 10.897], [1.434, 9.429, 12.106], [7.854, 5.862, 6.099], [1.434, 7.113, 6.082], [9.004, 6.955, 15.604], [5.951, 7.379, 15.901], [1.994, 0.681, 5.817], [9.397, 4.352, 7.47], [9.241, 7.669, 14.127], [1.044, 9.368, 10.543], [1.81, 3.809, 11.701], [8.258, 4.455, 12.049], [6.192, 8.782, 8.983], [5.011, 2.874, 6.181], [5.503, 6.865, 5.881], [4.252, 7.87, 5.889], [7.731, 7.26, 10.401], [3.536, 6.727, 17.075], [0.899, 0.434, 10.11], [9.069, 6.907, 8.195], [4.816, 9.271, 5.173], [8.1, 8.77, 13.869], [2.417, 8.593, 9.865], [6.83, 3.819, 11.626], [2.5, 8.381, 8.237], [2.096, 2.129, 6.573], [8.59, 2.023, 6.374], [4.362, 7.665, 15.981], [5.71, 4.23, 5.6], [5.738, 3.947, 8.865], [9.636, 5.302, 11.989], [0.448, 4.431, 12.366], [8.477, 1.785, 14.903], [2.85, 5.133, 11.465], [1.685, 7.072, 7.702], [0.053, 6.23, 5.963], [9.991, 10.393, 6.09], [1.025, 9.971, 6.316], [4.908, 6.764, 10.416], [6.66, 10.376, 8.552], [6.28, 5.552, 6.388], [3.852, 8.416, 7.356], [5.303, 1.534, 5.299], [3.381, 3.003, 6.147], [5.571, 2.79, 7.726], [1.128, 8.597, 5.487], [9.213, 1.393, 13.477], [5.718, 0.02, 5.747], [2.946, 6.941, 5.396], [3.666, 7.787, 14.54], [6.458, 3.113, 20.99], [6.332, 9.185, 23.007], [3.42, 2.572, 20.265], [3.078, 6.358, 19.829], [6.329, 3.938, 23.008], [9.435, 3.762, 18.203], [8.082, 3.612, 24.819], [8.082, 8.864, 24.82], [4.58, 5.053, 23.302], [4.853, 1.516, 17.154], [9.144, 8.421, 17.656], [2.909, 0.27, 16.929], [9.83, 9.186, 23.004], [1.088, 1.17, 24.767], [8.08, 10.301, 23.294], [9.687, 4.26, 20.195], [2.878, 4.519, 20.428], [6.323, 9.63, 20.365], [9.834, 1.212, 22.813], [4.582, 1.17, 24.766], [2.828, 3.939, 23.009], [1.346, 9.682, 16.366], [1.114, 6.124, 16.281], [4.582, 10.3, 23.295], [6.091, 3.297, 18.947], [1.079, 3.61, 24.827], [9.687, 0.335, 18.85], [1.015, 4.778, 21.121], [6.331, 6.462, 22.817], [2.83, 7.716, 24.398], [4.925, 4.783, 21.099], [2.83, 2.463, 24.394], [0.322, 8.012, 16.581], [9.831, 2.466, 24.395], [1.754, 1.573, 17.848], [9.665, 8.007, 19.482], [1.076, 8.863, 24.821], [1.081, 5.051, 23.301], [2.876, 0.733, 20.574], [1.108, 8.007, 18.562], [2.833, 1.216, 22.807], [0.298, 2.528, 19.925], [9.736, 1.012, 20.712], [4.576, 3.61, 24.822], [10.335, 1.912, 17.8], [3.28, 7.931, 18.73], [9.834, 3.935, 23.008], [8.074, 1.173, 24.764], [8.107, 10.321, 21.185], [1.087, 6.423, 24.771], [1.08, 10.302, 23.293], [6.713, 5.81, 18.511], [2.835, 6.466, 22.814], [2.829, 9.191, 23.012], [9.83, 6.462, 22.817], [8.083, 6.422, 24.772], [2.482, 4.362, 18.269], [6.364, 6.386, 20.266], [6.329, 1.213, 22.808], [4.582, 8.86, 24.82], [6.332, 7.714, 24.399], [7.763, 4.936, 21.085], [6.098, 1.276, 20.106], [9.831, 7.718, 24.396], [4.53, 10.256, 21.236], [8.376, 2.613, 20.792], [6.329, 2.465, 24.392], [8.083, 5.052, 23.299], [4.581, 6.42, 24.776], [4.203, 9.082, 16.857], [7.708, 7.954, 20.274], [5.954, 8.71, 11.638], [7.716, 1.795, 17.536], [0.111, 8.495, 14.527], [3.415, 4.403, 15.553], [3.099, 10.017, 18.994], [3.801, 8.765, 12.538], [4.814, 0.2, 13.022], [2.123, 4.71, 16.608], [0.991, 3.495, 16.217], [7.269, 9.209, 16.137], [7.131, 0.203, 12.243], [9.487, 6.55, 13.002], [2.839, 1.006, 15.074], [6.204, 1.603, 18.247], [8.031, 5.075, 16.814], [5.506, 4.78, 11.979], [9.65, 6.131, 19.351], [1.034, 0.03, 21.146], [4.447, 2.214, 13.856], [5.142, 8.004, 19.808], [2.526, 2.75, 12.665], [0.747, 0.335, 14.104], [8.099, 3.317, 15.296], [6.461, 10.181, 18.408]]}, "structure_after_r2SCAN": {"cell_angstrom": [10.5, 10.5, 30.0], "elements": "O Si O Si O O O O O O Si O Si O O O O Si O Si O O O Si O O Si O O O O Si Si Si O O Si O Si O O O O O O O Si Si Si O Si O Si Si O Si O O O O Si O Si Si O O O O O O Si O O Hf O O O O O O O Hf O O Hf O O Hf Hf Hf Hf O O O O O Hf O O O O O Hf O Hf Hf Hf O Hf O Hf Hf O O O Hf O Hf Hf O O O O Hf O O O O O O Hf O O Hf O O Hf O O Hf Hf O O O O O O O O La O Tc O La La O O Tc La O O O La O O La O O", "tags": "100011000101101101011011100110011111000111001110001001111000010000000100112112122211122211122211212112212121122112112112212212222112221121122211111111111111111111111111", "positions_angstrom": [[1.269, 3.098, 10.289], [8.499, 0.38, 6.396], [6.005, 5.307, 7.989], [9.253, 5.872, 6.931], [9.623, 1.43, 15.747], [6.881, 3.744, 9.982], [2.183, 1.842, 8.177], [8.112, 10.235, 7.839], [0.698, 2.908, 6.257], [10.154, 8.517, 10.119], [9.8, 2.844, 7.104], [9.904, 5.891, 10.447], [0.992, 1.849, 9.29], [5.594, 0.103, 7.37], [6.457, 2.533, 12.386], [7.086, 0.84, 14.828], [1.512, 9.627, 7.846], [6.194, 7.849, 10.25], [10.091, 1.973, 8.44], [9.22, 7.192, 9.772], [4.35, 4.208, 9.645], [7.318, 10.379, 5.384], [6.699, 0.698, 9.898], [4.348, 5.288, 10.855], [1.378, 9.444, 12.077], [7.854, 5.862, 6.099], [1.434, 7.113, 6.082], [8.89, 7.006, 15.445], [5.863, 7.289, 15.814], [1.994, 0.681, 5.817], [9.397, 4.352, 7.47], [9.071, 7.749, 13.977], [1.007, 9.375, 10.509], [1.772, 3.856, 11.658], [8.226, 4.531, 12.069], [6.215, 8.779, 8.946], [5.011, 2.874, 6.181], [5.503, 6.865, 5.881], [4.252, 7.87, 5.889], [7.711, 7.246, 10.392], [3.409, 6.794, 16.935], [0.882, 0.448, 10.103], [9.069, 6.907, 8.195], [4.816, 9.271, 5.173], [7.822, 8.714, 13.702], [2.391, 8.596, 9.867], [6.815, 3.882, 11.616], [2.5, 8.381, 8.237], [2.096, 2.129, 6.573], [8.59, 2.023, 6.374], [4.283, 7.667, 15.828], [5.71, 4.23, 5.6], [5.738, 3.947, 8.865], [9.619, 5.346, 11.948], [0.422, 4.476, 12.353], [8.37, 1.877, 14.709], [2.821, 5.162, 11.412], [1.685, 7.072, 7.702], [0.053, 6.23, 5.963], [9.991, 10.393, 6.09], [1.025, 9.971, 6.316], [4.886, 6.758, 10.332], [6.66, 10.376, 8.552], [6.28, 5.552, 6.388], [3.852, 8.416, 7.356], [5.303, 1.534, 5.299], [3.381, 3.003, 6.147], [5.571, 2.79, 7.726], [1.128, 8.597, 5.487], [9.097, 1.442, 13.292], [5.718, 0.02, 5.747], [2.946, 6.941, 5.396], [3.624, 7.724, 14.376], [6.283, 3.265, 20.752], [6.161, 9.362, 22.747], [3.28, 2.734, 20.03], [2.919, 6.535, 19.673], [6.158, 4.115, 22.748], [9.263, 3.982, 17.948], [7.911, 3.789, 24.559], [7.91, 9.04, 24.56], [4.408, 5.229, 23.042], [4.742, 1.642, 16.842], [8.992, 8.602, 17.437], [2.819, 0.358, 16.726], [9.659, 9.363, 22.744], [0.917, 1.346, 24.507], [7.909, 10.478, 23.034], [9.509, 4.47, 19.928], [2.708, 4.676, 20.207], [6.147, 9.806, 20.167], [9.662, 1.388, 22.553], [4.411, 1.346, 24.506], [2.657, 4.116, 22.749], [1.315, 9.737, 16.127], [1.067, 6.294, 15.995], [4.411, 10.476, 23.035], [5.904, 3.402, 18.666], [0.908, 3.786, 24.567], [9.545, 0.544, 18.59], [0.847, 4.933, 20.878], [6.16, 6.639, 22.557], [2.659, 7.892, 24.138], [4.776, 4.939, 20.846], [2.659, 2.64, 24.134], [0.186, 8.141, 16.388], [9.66, 2.642, 24.135], [1.654, 1.673, 17.646], [9.501, 8.242, 19.276], [0.905, 9.04, 24.561], [0.91, 5.227, 23.041], [2.698, 0.902, 20.307], [0.952, 8.171, 18.35], [2.662, 1.393, 22.547], [0.139, 2.726, 19.667], [9.571, 1.208, 20.449], [4.405, 3.787, 24.562], [10.249, 2.135, 17.582], [3.128, 8.059, 18.537], [9.663, 4.112, 22.748], [7.902, 1.35, 24.504], [7.962, 10.488, 20.927], [0.916, 6.599, 24.511], [0.908, 10.479, 23.034], [6.525, 5.877, 18.35], [2.664, 6.642, 22.554], [2.658, 9.367, 22.752], [9.659, 6.638, 22.557], [7.911, 6.598, 24.512], [2.324, 4.556, 18.085], [6.203, 6.561, 20.063], [6.158, 1.389, 22.548], [4.411, 9.036, 24.56], [6.16, 7.89, 24.139], [7.596, 5.11, 20.851], [5.935, 1.432, 19.872], [9.66, 7.895, 24.136], [4.35, 10.437, 20.992], [8.194, 2.794, 20.525], [6.158, 2.641, 24.132], [7.912, 5.228, 23.039], [4.41, 6.596, 24.516], [4.163, 9.142, 16.62], [7.536, 8.142, 20.031], [5.894, 8.716, 11.558], [7.566, 1.977, 17.282], [-0.183, 8.731, 14.404], [3.393, 4.525, 15.413], [2.994, 10.141, 18.768], [3.748, 8.804, 12.414], [4.776, 0.234, 12.955], [2.056, 4.883, 16.399], [0.932, 3.655, 16.024], [7.09, 9.248, 15.944], [7.067, 0.228, 12.168], [9.496, 6.662, 12.88], [2.751, 1.124, 14.909], [6.064, 1.74, 17.989], [7.705, 5.2, 16.498], [5.477, 4.831, 11.958], [9.521, 6.367, 19.218], [0.858, 0.195, 20.883], [4.431, 2.275, 13.772], [4.988, 8.185, 19.588], [2.47, 2.79, 12.622], [0.689, 0.502, 13.905], [7.914, 3.401, 15.042], [6.308, 10.375, 18.176]]}, "run_times": ["melt and quench of 2 cells with the learned potential PET-MAD, 64 runs (168 atoms): 2,134 to 11,784 s each on 4 vCPUs (AMD EPYC, Intel Xeon).", "r²SCAN relaxation, 128 runs (168 atoms): 155 to 1,141 s each on 16 vCPUs (AMD EPYC, Intel Xeon).", "HSE06 single point, 4 runs (168 atoms): 984 to 2,833 s each on 16 vCPUs (AMD EPYC, Intel Xeon)."]}